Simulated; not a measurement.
{"formula": "K6I2Br3", "space_group": "C2/m", "property": "effective masses", "method": {"name": "r²SCAN+rVV10 without spin–orbit coupling or phonons, as the bare bands' conductivity masses, averaged over each edge's carriers at 300 K", "program": "The DFT code and BoltzTraP2 26.3.1", "known_error": "Our tests don't cover masses that fail their checks, or that are from a gap under 0.1 eV."}, "notes": ["The remaining notes are on the crystal's structure and ground state.", "r²SCAN+rVV10 can choose the wrong magnetic order, or give one to a crystal that really has none."], "caution": "Some of these results are doubtful; see the notes after them.", "structure": {"cell": {"a": 8.246, "b": 14.276, "c": 8.271, "beta": 109.46}, "sites": [["K", "4i", 0.264, 0, 0.2645], ["K", "8j", 0.2501, 0.1622, 0.7365], ["I", "4g", 0, 0.1663, 0], ["Br", "2c", 0, 0, 0.5], ["Br", "4h", 0, 0.3302, 0.5]], "relaxed_in": "r²SCAN+rVV10", "starting_structure": "a calculated one from the Alexandria database"}, "values": {"electron_mass_mₑ": null, "hole_mass_mₑ": null}, "ground_state": {"method": "r²SCAN+rVV10", "program": "dft", "energy_above_hull_meV_per_atom": 45, "magnetic_order": "ferromagnetic", "kind_of_order_is_decided_in_this_method": false}, "notes_on_the_results": {"notes": ["Carrier masses, by BoltzTraP2 on the DFT code's bands in r²SCAN+rVV10 without spin–orbit coupling, whose gap is 0.05 eV. They are averaged over the carriers in all of a band edge's valleys at 300 K, with one relaxation time. Below, k is in the reciprocal axes of the conventional cell. The figures in these notes are only a guide, and aren't given as values.", "Electrons, whose edge lies at Γ: 0.53 mₑ at 5° from the normal to the ab plane and 0.49 across that direction, with a harmonic mean of 0.51. Their density-of-states mass, that of one band with both spins which would hold as many carriers as all their valleys do, is 0.31 mₑ. At the edge's own wavevector, the next band of its spin lies 1.86 eV higher. Among the states within 0.1 eV of the edge, that vertical distance falls to about 1.67 eV. The other spin's edge lies about 1.10 eV higher.", "Holes, whose edge lies at the zone-boundary point k = (0, 1, 0.5): 3.00 mₑ at 5° from [101], 3.91 at 5° from [10−1] and 3.93 along b, with a harmonic mean of 3.56. Their density-of-states mass, that of one band with both spins which would hold as many carriers as all their valleys do, is 3.00 mₑ. At the edge's own wavevector, the next band of its spin lies 4.01 eV lower. Among the states within 0.1 eV of the edge, that vertical distance falls to about 3.87 eV. The other spin's edge lies about 3.95 eV lower.", "With a gap under 0.1 eV the masses are unsure, since a slight error in the levels could close it, or change a light mass greatly.", "The remaining notes are on the crystal's structure and ground state.", "The magnetic order is undecided, since a rougher run with opposed spins, which are slight within the atomic spheres, ended near or below parallel spins and wasn't followed up.", "In r²SCAN+rVV10, a gap as narrow as this crystal's is often half the real one, or less."]}, "run_times": {"this_property": ["r²SCAN+rVV10 single point with band energies, 5 runs (11 atoms, 6×6×6 k-mesh, spin-polarised): from 16 s (bands at 39 k-points) to 61 s (bands at 258 k-points) on 16 vCPUs, summing to 3.2 min.", "BoltzTraP2, band interpolation and Boltzmann transport (11 atoms, 2 bands, 538 irreducible k-points): 3 s on 4 vCPUs (AMD EPYC).", "Together these used 51 vCPU-minutes."]}}